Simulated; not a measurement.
{"formula": "Eu6TaO12", "space_group": "R-3", "property": "magnetic ground state among collinear orders", "method": {"name": "r²SCAN", "program": "dft", "known_error": "On compounds whose moments are Eu's in our tests, it told rightly whether a magnet has a net moment or is an antiferromagnet in 40 of 65, gave a net moment to 25 of the 51 antiferromagnets, and gave moments to all 6 that have no magnetic order. Its competing phases and elements may have used any of our builds. Put on one zero, their energies agreed within 0.13 meV per atom in nine of ten, but about one magnetic run in fifty ended in another state."}, "notes": ["The moments are spins alone, and a site's is that within a sphere whose radius is about 0.4 of its atom's shortest bond.", "A label such as O1 counts that element's sites, in the structure's order.", "The values with spin–orbit coupling rest on a further run, with no atom moved and the spins started along c. All the others leave it out.", "The polarisation is averaged over about 0.1 eV.", "r²SCAN can make the volume of a compound of divalent Eu 5% too small. It also binds trivalent Eu too weakly, by about 0.6 eV for each Eu atom beyond its usual error, in our test against measurement.", "r²SCAN can choose the wrong magnetic order in a metal."], "caution": "Some of these results are doubtful; see the notes after them.", "values": {"magnetic_order": "ferromagnetic", "kind_of_order_is_decided_in_this_method": true, "net_moment_μB_per_formula_unit": 35.0, "magnetisation_T": 1.51, "site_moments_μB": {"Eu": 5.89, "O1": -0.22, "O2": -0.07}, "spin_polarisation_at_fermi_level_percent": 100, "whole_band_gap_of_the_insulating_spin_eV": 4.91, "with_spin_orbit": {"sizes_of_spin_moments_μB": {"Eu": 5.85, "O": {"from": 0.06, "to": 0.21}}, "net_spin_moment_μB_per_formula_unit": 34.87}, "without_it_on_the_same_k_points": {"sizes_of_spin_moments_μB": {"Eu": 5.89, "O": {"from": 0.07, "to": 0.22}}, "net_spin_moment_μB_per_formula_unit": 35.0}, "list_of_orders": [{"order": "parallel spins", "energy_meV_per_magnetic_atom": 0}, {"order": "spins opposed in none of the Eu–Eu pairs at 3.60 Å and half at 3.67 Å", "energy_meV_per_magnetic_atom": 14.9}, {"order": "spins opposed in 1/3 of the Eu–Eu pairs at 3.60 Å and none at 3.67 Å", "energy_meV_per_magnetic_atom": 21}, {"order": "spins opposed in 2/3 of the Eu–Eu pairs at 3.60 Å and 1/3 at 3.67 Å", "energy_meV_per_magnetic_atom": 27}, {"order": "spins opposed in all of the Eu–Eu pairs at 3.60 Å and all at 3.67 Å", "energy_meV_per_magnetic_atom": 45}]}, "structure": {"cell": {"a": 9.912, "c": 9.512}, "sites": [["Eu", "18f", 0.0487, 0.2584, 0.6527], ["Ta", "3a", 0, 0, 0], ["O", "18f", 0.0335, 0.2249, 0.4017], ["O", "18f", 0.0408, 0.1896, 0.8906]], "relaxed_in": "r²SCAN", "starting_structure": "a guess, made by putting other elements into another crystal's structure, and relaxing or resizing it with learned potentials"}, "ground_state": {"method": "r²SCAN", "program": "dft", "energy_above_hull_meV_per_atom": 0}, "notes_on_the_results": {"notes": ["By their coarse meshes of k-points, the list's energies can be several meV off.", "Its Eu has a moment of about 6 μB, which marks it as trivalent, or nearly so. The real trivalent ion has no moment in its ground state, since its orbital moment, which is left out here, cancels its spin. r²SCAN also puts its one empty majority-spin 4f level at or just above the Fermi level, which closes any real gap or makes it far too narrow.", "This is the lowest state found from ten collinear starts. The list's distances and energies, per Eu, are from rougher runs with fewer k-points, on the structure relaxed from parallel spins. With the two compared states relaxed and with the full k-points, the best other state of short period (spins opposed in 1/3 of the pairs at 3.60 Å and none at 3.67 Å) lies 21 meV per Eu higher. An order that turns over less often, as with two layers up and two down, or unevenly, as with one spin in four, lies closer to parallel spins, at +14.2 meV per Eu with the full k-points, but isn't counted as the best other state. The list leaves out further states, from +33 up.", "It is a half-metal, with its gap in the minority spin. r²SCAN puts europium's filled 4f states too high, which often closes a gap, and then makes its magnetic order and spin polarisation unreliable. In that functional the crystal's electrons nearly fill whole bands, so the real one may well be a semiconductor."]}}